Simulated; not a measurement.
{"material": "IrGa on Si(111)", "family": "metallic compounds on silicon and germanium", "design": {"semiconductor": "Si", "face": "(111)", "contact": "IrGa"}, "name": "IrGa on Si(111)", "semiconductor": "Si", "semiconductor_face": "(111)", "contact": "IrGa", "contact_structure": "relaxed from COD 1523837", "contact_space_group": "Pm-3m", "spin": "none, so any magnetic order is left out", "terminating_element": null, "segregated_element": null, "method": "Periodic cells of alternating semiconductor and contact, each with two interfaces and its own orientation of the contact, which takes the strain. The learned potential PET-MAD chose each cell's endings and arrangement. Our DFT code then relaxed all but the semiconductor's middle in r²SCAN (PAW, 480 eV). A barrier joins r²SCAN's Fermi level to the bulk's HSE06 band edges through the electrostatic potential in that middle, with spin–orbit coupling in the valence edge. It and the interface energy are means of the cell's two interfaces. The interface energy is against the bulk semiconductor and the strained contact, whose strain energy is the learned potential's, at the chemical potentials given, which are in the middle of any range that is left free, and against the pure element for any added atoms. That with no reservoir has each cell at the potentials that favour it least, of those that the two crystals allow. A relaxation has settled once its forces are under 0.12 eV/Å and the next step promises under 0.03 eV, or once they are under 0.35 eV/Å and two steps have gained under 0.03 eV.", "check_against_measurements": {"summary": "This method failed its comparison with measurements on such contacts. Against published barriers of 12 compound contacts on Si and Ge, half of them sputtered nitrides and most with one reading, it was 0.30 eV off (root mean square). The difference between two contacts was 0.36 eV off, which is worse than the 0.26 eV of predicting none, and had the right sign in only 7 of 18 pairs that differ by 0.2 eV or more. Three of the nitrides, including the worst miss, had an amorphous layer at the interface, which the calculation lacks, but it fails without them too. SiGe and interface energies are unchecked. So these values are this method's, and aren't known to be a real contact's.", "properties": {}}, "notes": ["every interface is clean and at 0 K; the search lets the outer 3 to 4 Å of each crystal mix, which for a reactive metal can take up most or all of the contact, as that may be only 11 Å thick", "the search is short and can miss the lowest arrangement, and the barriers have no image lowering or band bending", "the k-mesh is shifted to leave out the zone's centre, so states at a band's very edge aren't sampled; a negative barrier means that the Fermi level lies in the band, and its size is rough", "VASP supplied the band edges' small steps from the k-mesh to the true extrema, and the spin–orbit shift"], "caution": "Some of these results are doubtful; see the notes after them.", "electron_barrier_eV": 0.7, "hole_barrier_eV": 0.42, "hse06_band_gap_eV": 1.12, "interface_energy_J_per_m2": -0.02, "interface_energy_with_no_reservoir_J_per_m2": 0.22, "values_are": "means over the cells", "cells_without_a_result": 0, "barrier_standard_error_eV": 0.07, "barrier_standard_error_is": "from the 0.14 eV by which such a contact's cells usually scatter", "chemical_potentials_against_the_elements_eV": {"Si": 0.0, "Ir": -0.43, "Ga": -0.43}, "cells": [{"contact_face": "(210)", "contact_strains_percent": [1.7, -1.5], "area_angstrom2": 102.5, "formula": "Ga44Ir50Si141", "electron_barrier_eV": 0.71, "hole_barrier_eV": 0.4, "interface_energy_J_per_m2": 0.12, "k_mesh": [4, 2, 1], "largest_force_eV_per_angstrom": 0.132, "relaxation_settled": true, "thickest_mixed_layer_angstrom": 2.5, "contact_atoms": 94, "contact_atoms_over_3.6_angstrom_from_the_semiconductors": 47, "structure_from_the_learned_potential": {"lattice_angstrom": [[0.0, 6.662, 0.0], [-15.386, 0.0, 0.0], [3.737, -2.514, 40.443]], "species": ["Ir", "Ir", "Ir", "Ir", "Ir", "Ga", "Ga", "Ga", "Ga", "Ga", "Ir", "Ir", "Ir", "Ir", "Si", "Ga", "Ga", "Ga", "Ga", "Ir", "Ir", "Ir", "Si", "Ir", "Si", "Si", "Si", "Si", "Ir", "Si", "Ir", "Si", "Si", "Si", "Si", "Si", "Si", "Si", "Si", "Si", "Si", "Si", "Si", "Si", "Si", "Si", "Si", "Si", "Si", "Si", "Si", "Si", "Si", "Si", "Si", "Si", "Si", "Si", "Si", "Si", "Si", "Si", "Si", "Si", "Si", "Si", "Si", "Si", "Si", "Si", "Si", "Si", "Si", "Si", "Si", "Si", "Si", "Si", "Si", "Si", "Si", "Si", "Si", "Si", "Si", "Si", "Si", "Si", "Si", "Si", "Si", "Si", "Si", "Si", "Si", "Si", "Si", "Si", "Si", "Si", "Si", "Si", "Si", "Si", "Si", "Si", "Si", "Si", "Si", "Si", "Si", "Si", "Si", "Si", "Si", "Si", "Si", "Si", "Si", "Si", "Si", "Si", "Si", "Si", "Si", "Si", "Si", "Si", "Si", "Si", "Si", "Si", "Si", "Si", "Si", "Si", "Si", "Si", "Si", "Si", "Si", "Si", "Si", "Si", "Si", "Si", "Si", "Si", "Si", "Si", "Si", "Si", "Si", "Si", "Si", "Si", "Si", "Si", "Si", "Ir", "Ga", "Si", "Ir", "Si", "Si", "Ir", "Ir", "Si", "Ir", "Si", "Ir", "Ga", "Ga", "Ga", "Si", "Ga", "Ir", "Ir", "Ir", "Ir", "Ga", "Ga", "Ga", "Ga", "Ga", "Ir", "Ir", "Ir", "Ir", "Ir", "Ga", "Ga", "Ga", "Ga", "Ga", "Ir", "Ir", "Ir", "Ir", "Ir", "Ga", "Ga", "Ga", "Ga", "Ga", "Ir", "Ir", "Ir", "Ir", "Ir", "Ga", "Ga", "Ga", "Ga", "Ga", "Ir", "Ir", "Ir", "Ir", "Ir", "Ga", "Ga", "Ga", "Ga", "Ga", "Ir", "Ir", "Ir", "Ir", "Ir", "Ga", "Ga", "Ga", "Ga", "Ga"], "cartesian_positions_angstrom": [[-1.376, 1.309, -16.986], [-13.456, 1.286, -16.833], [-4.459, 1.376, -16.803], [-10.348, 1.436, -16.813], [-7.45, 1.438, -16.69], [-15.082, 3.26, -16.332], [-2.982, 3.419, -16.304], [-8.985, 3.569, -16.113], [-12.028, 3.367, -16.143], [-5.908, 3.446, -16.091], [-13.569, 5.359, -15.482], [-1.406, 5.488, -15.493], [-7.383, 5.613, -15.154], [-4.371, 5.534, -15.191], [-8.92, 0.909, -14.767], [-15.227, 0.663, -14.94], [-12.615, 1.303, -14.403], [-2.868, 0.799, -14.638], [-5.892, 0.905, -14.475], [-1.392, 2.818, -14.482], [-10.466, 3.054, -14.138], [-7.477, 2.872, -13.992], [-11.65, 5.221, -14.045], [-4.317, 2.869, -13.948], [-15.174, 4.459, -13.969], [-9.123, 5.004, -13.668], [-2.675, 4.654, -13.57], [-5.874, 4.699, -13.461], [-10.59, 0.398, -13.148], [-14.906, 2.137, -13.115], [-13.139, 3.807, -12.965], [-11.356, 2.407, -11.778], [-7.652, 2.374, -11.624], [-3.99, 2.274, -11.616], [-2.089, 5.406, -11.381], [-9.503, 5.631, -11.369], [-5.814, 5.523, -11.276], [-13.48, 5.442, -11.29], [-0.124, 2.049, -10.948], [-11.583, 0.076, -10.772], [-3.905, 0.058, -10.673], [-7.652, 0.172, -10.65], [-9.556, 3.393, -10.617], [-0.102, 6.434, -10.585], [-13.467, 3.166, -10.578], [-5.8, 3.319, -10.501], [-2.1, 3.23, -10.521], [-11.502, 0.064, -8.35], [-3.857, 0.024, -8.292], [-7.675, 0.065, -8.28], [-9.587, 3.371, -8.263], [-0.012, 6.576, -8.228], [-13.378, 3.314, -8.228], [-5.771, 3.335, -8.185], [-1.965, 3.301, -8.193], [-11.493, 4.499, -7.486], [-13.451, 1.079, -7.484], [-9.6, 1.155, -7.474], [-7.682, 4.494, -7.466], [-15.369, 4.371, -7.459], [-1.927, 1.073, -7.451], [-3.857, 4.47, -7.447], [-5.759, 1.122, -7.438], [-5.77, 1.11, -5.104], [-7.693, 4.442, -5.104], [-1.923, 1.11, -5.104], [-3.846, 4.442, -5.104], [-13.462, 1.11, -5.104], [0.0, 4.442, -5.104], [-9.616, 1.11, -5.104], [-11.539, 4.442, -5.104], [-3.846, 2.221, -4.318], [-5.77, 5.552, -4.318], [0.0, 2.221, -4.318], [-1.923, 5.552, -4.318], [-11.539, 2.221, -4.318], [-13.462, 5.552, -4.318], [-7.693, 2.221, -4.318], [-9.616, 5.552, -4.318], [-3.846, 2.221, -1.963], [-5.77, 5.552, -1.963], [0.0, 2.221, -1.963], [-1.923, 5.552, -1.963], [-11.539, 2.221, -1.963], [-13.462, 5.552, -1.963], [-7.693, 2.221, -1.963], [-9.616, 5.552, -1.963], [-1.923, 3.331, -1.178], [-3.846, 0.0, -1.178], [-13.462, 3.331, -1.178], [0.0, 6.662, -1.178], [-9.616, 3.331, -1.178], [-11.539, 6.662, -1.178], [-5.77, 3.331, -1.178], [-7.693, 6.662, -1.178], [-1.923, 3.331, 1.178], [-3.846, 6.662, 1.178], [-13.462, 3.331, 1.178], [0.0, 6.662, 1.178], [-9.616, 3.331, 1.178], [-11.539, 6.662, 1.178], [-5.77, 3.331, 1.178], [-7.693, 6.662, 1.178], [0.0, 4.442, 1.963], [-1.923, 1.11, 1.963], [-11.539, 4.442, 1.963], [-13.462, 1.11, 1.963], [-7.693, 4.442, 1.963], [-9.616, 1.11, 1.963], [-3.846, 4.442, 1.963], [-5.77, 1.11, 1.963], [0.0, 4.442, 4.318], [-1.923, 1.11, 4.318], [-11.539, 4.442, 4.318], [-13.462, 1.11, 4.318], [-7.693, 4.442, 4.318], [-9.616, 1.11, 4.318], [-3.846, 4.442, 4.318], [-5.77, 1.11, 4.318], [-13.462, 5.552, 5.104], [0.0, 2.221, 5.104], [-9.616, 5.552, 5.104], [-11.539, 2.221, 5.104], [-5.77, 5.552, 5.104], [-7.693, 2.221, 5.104], [-1.923, 5.552, 5.104], [-3.846, 2.221, 5.104], [-1.934, 5.55, 7.438], [-3.865, 2.181, 7.445], [-5.774, 5.556, 7.446], [-13.478, 5.564, 7.456], [-0.003, 2.194, 7.459], [-11.522, 2.243, 7.482], [-9.607, 5.566, 7.49], [-7.71, 2.213, 7.491], [-1.943, 3.321, 8.142], [-13.47, 3.342, 8.207], [-5.77, 3.338, 8.189], [-11.558, 0.011, 8.244], [-3.85, 6.622, 8.278], [-0.021, 6.631, 8.284], [-7.671, 6.647, 8.321], [-9.609, 3.365, 8.34], [-2.036, 3.27, 10.443], [-13.608, 3.265, 10.535], [-5.714, 3.35, 10.507], [-11.535, 0.214, 10.595], [-3.845, 6.551, 10.65], [-0.109, 6.526, 10.655], [-7.617, 6.621, 10.718], [-9.519, 3.467, 10.738], [-9.553, 1.208, 11.367], [-5.686, 1.163, 11.318], [-1.977, 1.112, 11.32], [-13.619, 1.085, 11.412], [-0.208, 4.274, 11.471], [-3.828, 4.326, 11.542], [-7.476, 4.4, 11.687], [-10.689, 5.189, 12.022], [-11.775, 3.165, 12.121], [-13.457, 4.846, 12.828], [-13.846, 2.219, 13.48], [-9.822, 0.19, 13.519], [-5.329, 2.001, 13.485], [-2.05, 2.026, 13.485], [-0.357, 3.739, 13.833], [-3.732, 3.809, 13.892], [-8.552, 2.114, 13.949], [-6.937, 3.9, 13.993], [-11.23, 2.021, 14.107], [-9.925, 4.082, 14.338], [-5.225, 5.863, 14.49], [-2.118, 5.798, 14.529], [-14.536, 6.042, 14.745], [-8.104, 5.904, 14.834], [-11.614, 5.972, 14.964], [-3.702, 1.144, 15.102], [-6.733, 1.283, 15.368], [-0.743, 1.255, 15.393], [-13.07, 1.36, 15.54], [-14.478, 3.394, 16.13], [-2.183, 3.296, 16.06], [-5.214, 3.314, 16.076], [-11.44, 3.402, 16.266], [-8.366, 3.314, 16.263], [-3.711, 5.295, 16.682], [-0.672, 5.302, 16.759], [-6.757, 5.359, 16.747], [-9.746, 5.455, 16.91], [-12.967, 5.402, 16.96], [-2.218, 0.695, 17.387], [-5.181, 0.697, 17.39], [-8.35, 0.795, 17.418], [-11.346, 0.761, 17.485], [-14.564, 0.723, 17.556], [-3.716, 2.7, 18.157], [-6.728, 2.736, 18.174], [-9.862, 2.712, 18.266], [-12.973, 2.728, 18.234], [-0.697, 2.73, 18.203], [-2.229, 4.731, 18.819], [-5.205, 4.731, 18.846], [-8.276, 4.75, 18.895], [-11.37, 4.764, 18.912], [-14.546, 4.742, 18.887], [-3.717, 0.072, 19.458], [-6.732, 0.097, 19.45], [-9.813, 0.094, 19.575], [-12.954, 0.107, 19.578], [-0.726, 0.075, 19.504], [-2.256, 2.124, 20.203], [-5.214, 2.116, 20.214], [-8.253, 2.115, 20.219], [-11.4, 2.105, 20.25], [-14.537, 2.102, 20.208], [-3.731, 4.173, 20.99], [-6.731, 4.166, 20.903], [-9.8, 4.11, 20.93], [-12.982, 4.105, 20.863], [-0.722, 4.134, 20.91], [-2.24, 6.157, 21.6], [-5.228, 6.187, 21.581], [-8.241, 6.141, 21.574], [-11.366, 6.101, 21.57], [-14.559, 6.136, 21.535], [-3.738, 1.555, 22.318], [-6.747, 1.576, 22.235], [-9.776, 1.477, 22.229], [-12.971, 1.482, 22.215], [-0.74, 1.509, 22.198], [-2.203, 3.52, 23.05], [-5.26, 3.53, 23.103], [-8.132, 3.522, 23.103], [-11.399, 3.475, 22.88], [-14.574, 3.491, 22.907]]}, "structure_relaxed_in_r2scan": {"lattice_angstrom": [[0.0, 6.662, 0.0], [-15.386, 0.0, 0.0], [3.744, -2.555, 40.344]], "species": ["Ir", "Ir", "Ir", "Ir", "Ir", "Ga", "Ga", "Ga", "Ga", "Ga", "Ir", "Ir", "Ir", "Ir", "Si", "Ga", "Ga", "Ga", "Ga", "Ir", "Ir", "Ir", "Si", "Ir", "Si", "Si", "Si", "Si", "Ir", "Si", "Ir", "Si", "Si", "Si", "Si", "Si", "Si", "Si", "Si", "Si", "Si", "Si", "Si", "Si", "Si", "Si", "Si", "Si", "Si", "Si", "Si", "Si", "Si", "Si", "Si", "Si", "Si", "Si", "Si", "Si", "Si", "Si", "Si", "Si", "Si", "Si", "Si", "Si", "Si", "Si", "Si", "Si", "Si", "Si", "Si", "Si", "Si", "Si", "Si", "Si", "Si", "Si", "Si", "Si", "Si", "Si", "Si", "Si", "Si", "Si", "Si", "Si", "Si", "Si", "Si", "Si", "Si", "Si", "Si", "Si", "Si", "Si", "Si", "Si", "Si", "Si", "Si", "Si", "Si", "Si", "Si", "Si", "Si", "Si", "Si", "Si", "Si", "Si", "Si", "Si", "Si", "Si", "Si", "Si", "Si", "Si", "Si", "Si", "Si", "Si", "Si", "Si", "Si", "Si", "Si", "Si", "Si", "Si", "Si", "Si", "Si", "Si", "Si", "Si", "Si", "Si", "Si", "Si", "Si", "Si", "Si", "Si", "Si", "Si", "Si", "Si", "Si", "Si", "Si", "Ir", "Ga", "Si", "Ir", "Si", "Si", "Ir", "Ir", "Si", "Ir", "Si", "Ir", "Ga", "Ga", "Ga", "Si", "Ga", "Ir", "Ir", "Ir", "Ir", "Ga", "Ga", "Ga", "Ga", "Ga", "Ir", "Ir", "Ir", "Ir", "Ir", "Ga", "Ga", "Ga", "Ga", "Ga", "Ir", "Ir", "Ir", "Ir", "Ir", "Ga", "Ga", "Ga", "Ga", "Ga", "Ir", "Ir", "Ir", "Ir", "Ir", "Ga", "Ga", "Ga", "Ga", "Ga", "Ir", "Ir", "Ir", "Ir", "Ir", "Ga", "Ga", "Ga", "Ga", "Ga", "Ir", "Ir", "Ir", "Ir", "Ir", "Ga", "Ga", "Ga", "Ga", "Ga"], "cartesian_positions_angstrom": [[-1.361, 1.35, -16.934], [-13.403, 1.311, -16.818], [-4.451, 1.406, -16.753], [-10.313, 1.451, -16.853], [-7.448, 1.46, -16.69], [-15.063, 3.229, -16.262], [-2.965, 3.433, -16.253], [-9.008, 3.584, -16.089], [-11.992, 3.368, -16.131], [-5.944, 3.454, -16.026], [-13.621, 5.258, -15.517], [-1.419, 5.509, -15.464], [-7.415, 5.643, -15.134], [-4.394, 5.525, -15.219], [-9.023, 0.923, -14.772], [-15.175, 0.612, -14.889], [-12.666, 1.361, -14.343], [-2.866, 0.793, -14.554], [-5.905, 0.899, -14.417], [-1.442, 2.854, -14.43], [-10.463, 3.062, -14.085], [-7.511, 2.844, -13.994], [-11.701, 5.221, -14.05], [-4.343, 2.876, -13.94], [-15.188, 4.435, -13.935], [-9.168, 5.016, -13.639], [-2.703, 4.691, -13.548], [-5.912, 4.7, -13.466], [-10.665, 0.389, -13.123], [-14.95, 2.091, -13.106], [-13.132, 3.745, -12.988], [-11.379, 2.394, -11.757], [-7.688, 2.387, -11.609], [-4.012, 2.284, -11.597], [-2.119, 5.425, -11.371], [-9.514, 5.654, -11.333], [-5.836, 5.526, -11.276], [-13.496, 5.424, -11.29], [-0.141, 2.065, -10.93], [-11.612, 0.07, -10.757], [-3.934, 0.069, -10.668], [-7.665, 0.186, -10.634], [-9.587, 3.399, -10.616], [-0.11, 6.439, -10.6], [-13.502, 3.182, -10.55], [-5.83, 3.316, -10.5], [-2.122, 3.237, -10.527], [-11.506, 0.063, -8.335], [-3.871, 0.026, -8.285], [-7.676, 0.067, -8.267], [-9.589, 3.37, -8.261], [-0.019, 6.575, -8.236], [-13.367, 3.31, -8.203], [-5.78, 3.334, -8.18], [-1.968, 3.298, -8.195], [-11.488, 4.497, -7.476], [-13.458, 1.071, -7.483], [-9.603, 1.15, -7.47], [-7.689, 4.492, -7.464], [-15.368, 4.37, -7.466], [-1.934, 1.069, -7.456], [-3.86, 4.466, -7.45], [-5.764, 1.121, -7.432], [-5.77, 1.11, -5.104], [-7.693, 4.442, -5.104], [-1.923, 1.11, -5.104], [-3.846, 4.442, -5.104], [-13.462, 1.11, -5.104], [0.0, 4.442, -5.104], [-9.616, 1.11, -5.104], [-11.539, 4.442, -5.104], [-3.846, 2.221, -4.318], [-5.77, 5.552, -4.318], [0.0, 2.221, -4.318], [-1.923, 5.552, -4.318], [-11.539, 2.221, -4.318], [-13.462, 5.552, -4.318], [-7.693, 2.221, -4.318], [-9.616, 5.552, -4.318], [-3.846, 2.221, -1.963], [-5.77, 5.552, -1.963], [0.0, 2.221, -1.963], [-1.923, 5.552, -1.963], [-11.539, 2.221, -1.963], [-13.462, 5.552, -1.963], [-7.693, 2.221, -1.963], [-9.616, 5.552, -1.963], [-1.923, 3.331, -1.178], [-3.846, 0.0, -1.178], [-13.462, 3.331, -1.178], [0.0, 6.662, -1.178], [-9.616, 3.331, -1.178], [-11.539, 6.662, -1.178], [-5.77, 3.331, -1.178], [-7.693, 6.662, -1.178], [-1.923, 3.331, 1.178], [-3.846, 6.662, 1.178], [-13.462, 3.331, 1.178], [0.0, 6.662, 1.178], [-9.616, 3.331, 1.178], [-11.539, 6.662, 1.178], [-5.77, 3.331, 1.178], [-7.693, 6.662, 1.178], [0.0, 4.442, 1.963], [-1.923, 1.11, 1.963], [-11.539, 4.442, 1.963], [-13.462, 1.11, 1.963], [-7.693, 4.442, 1.963], [-9.616, 1.11, 1.963], [-3.846, 4.442, 1.963], [-5.77, 1.11, 1.963], [0.0, 4.442, 4.318], [-1.923, 1.11, 4.318], [-11.539, 4.442, 4.318], [-13.462, 1.11, 4.318], [-7.693, 4.442, 4.318], [-9.616, 1.11, 4.318], [-3.846, 4.442, 4.318], [-5.77, 1.11, 4.318], [-13.462, 5.552, 5.104], [0.0, 2.221, 5.104], [-9.616, 5.552, 5.104], [-11.539, 2.221, 5.104], [-5.77, 5.552, 5.104], [-7.693, 2.221, 5.104], [-1.923, 5.552, 5.104], [-3.846, 2.221, 5.104], [-1.935, 5.56, 7.435], [-3.865, 2.182, 7.44], [-5.776, 5.557, 7.446], [-13.472, 5.569, 7.454], [0.005, 2.202, 7.454], [-11.51, 2.236, 7.486], [-9.602, 5.542, 7.505], [-7.716, 2.208, 7.496], [-1.942, 3.325, 8.123], [-13.458, 3.348, 8.196], [-5.771, 3.336, 8.178], [-11.549, -0.001, 8.25], [-3.852, 6.622, 8.271], [-0.019, 6.637, 8.263], [-7.671, 6.642, 8.323], [-9.607, 3.338, 8.386], [-2.054, 3.27, 10.422], [-13.625, 3.255, 10.511], [-5.726, 3.346, 10.497], [-11.524, 0.225, 10.608], [-3.842, 6.549, 10.647], [-0.103, 6.521, 10.628], [-7.612, 6.595, 10.718], [-9.546, 3.383, 10.814], [-9.519, 1.111, 11.471], [-5.682, 1.157, 11.322], [-1.969, 1.106, 11.305], [-13.629, 1.083, 11.396], [-0.215, 4.274, 11.414], [-3.84, 4.325, 11.516], [-7.502, 4.364, 11.661], [-10.709, 5.207, 12.089], [-11.829, 3.237, 12.122], [-13.52, 4.803, 12.919], [-13.869, 2.251, 13.448], [-9.839, 0.126, 13.662], [-5.289, 2.027, 13.471], [-2.03, 2.006, 13.471], [-0.407, 3.762, 13.792], [-3.678, 3.832, 13.883], [-8.543, 2.089, 13.966], [-6.901, 3.898, 13.988], [-11.25, 2.0, 14.074], [-9.918, 4.017, 14.292], [-5.146, 5.887, 14.425], [-2.088, 5.846, 14.459], [-14.563, 6.122, 14.714], [-7.922, 5.968, 14.67], [-11.867, 5.909, 14.71], [-3.672, 1.167, 15.109], [-6.658, 1.326, 15.355], [-0.775, 1.271, 15.408], [-13.127, 1.465, 15.539], [-14.466, 3.475, 16.054], [-2.138, 3.362, 16.006], [-5.188, 3.375, 16.024], [-11.462, 3.442, 16.188], [-8.357, 3.391, 16.201], [-3.686, 5.332, 16.71], [-0.624, 5.337, 16.761], [-6.784, 5.424, 16.713], [-9.804, 5.521, 16.77], [-12.901, 5.452, 16.92], [-2.221, 0.726, 17.376], [-5.175, 0.733, 17.37], [-8.366, 0.831, 17.318], [-11.322, 0.826, 17.331], [-14.531, 0.738, 17.518], [-3.714, 2.752, 18.132], [-6.718, 2.78, 18.091], [-9.85, 2.758, 18.178], [-12.977, 2.761, 18.199], [-0.677, 2.738, 18.154], [-2.186, 4.753, 18.798], [-5.212, 4.774, 18.786], [-8.31, 4.798, 18.768], [-11.356, 4.79, 18.822], [-14.505, 4.758, 18.827], [-3.689, 0.103, 19.455], [-6.76, 0.129, 19.402], [-9.844, 0.121, 19.467], [-12.927, 0.132, 19.546], [-0.654, 0.096, 19.493], [-2.207, 2.14, 20.159], [-5.227, 2.138, 20.156], [-8.278, 2.143, 20.135], [-11.394, 2.127, 20.161], [-14.503, 2.123, 20.181], [-3.712, 4.165, 20.922], [-6.765, 4.17, 20.758], [-9.825, 4.136, 20.823], [-12.942, 4.123, 20.807], [-0.66, 4.138, 20.874], [-2.202, 6.142, 21.561], [-5.226, 6.179, 21.497], [-8.264, 6.142, 21.495], [-11.347, 6.109, 21.534], [-14.509, 6.147, 21.504], [-3.714, 1.512, 22.231], [-6.774, 1.575, 22.133], [-9.826, 1.468, 22.107], [-12.936, 1.504, 22.184], [-0.714, 1.501, 22.184], [-2.211, 3.512, 22.999], [-5.262, 3.494, 23.009], [-8.089, 3.501, 23.092], [-11.358, 3.504, 22.834], [-14.542, 3.506, 22.865]]}}, {"contact_face": "(210)", "contact_strains_percent": [-1.5, -4.7], "area_angstrom2": 76.9, "formula": "Ga32Ir38Si87", "electron_barrier_eV": 0.69, "hole_barrier_eV": 0.42, "interface_energy_J_per_m2": -0.05, "depth_of_the_deepest_atom_whose_bonding_differs_from_the_bulks_angstrom": 4.0, "k_mesh": [4, 2, 1], "largest_force_eV_per_angstrom": 0.046, "relaxation_settled": true, "thickest_mixed_layer_angstrom": 2.1, "contact_atoms": 70, "contact_atoms_over_3.6_angstrom_from_the_semiconductors": 37, "structure_from_the_learned_potential": {"lattice_angstrom": [[0.0, 6.662, 0.0], [-11.539, 0.0, 0.0], [-2.226, -2.427, 35.236]], "species": ["Ir", "Ir", "Ir", "Ir", "Ga", "Ga", "Ga", "Ga", "Ir", "Ir", "Ir", "Ir", "Ga", "Ga", "Ga", "Ga", "Si", "Ir", "Ir", "Si", "Si", "Si", "Ir", "Ir", "Si", "Si", "Si", "Ir", "Si", "Si", "Si", "Si", "Si", "Si", "Si", "Si", "Si", "Si", "Si", "Si", "Si", "Si", "Si", "Si", "Si", "Si", "Si", "Si", "Si", "Si", "Si", "Si", "Si", "Si", "Si", "Si", "Si", "Si", "Si", "Si", "Si", "Si", "Si", "Si", "Si", "Si", "Si", "Si", "Si", "Si", "Si", "Si", "Si", "Si", "Si", "Si", "Si", "Si", "Si", "Si", "Si", "Si", "Si", "Si", "Si", "Si", "Si", "Si", "Si", "Si", "Si", "Si", "Si", "Si", "Si", "Si", "Si", "Si", "Si", "Si", "Si", "Si", "Si", "Si", "Si", "Ir", "Si", "Si", "Si", "Ir", "Ir", "Ir", "Ir", "Ga", "Ga", "Ga", "Ga", "Ir", "Ir", "Ir", "Ir", "Ga", "Ga", "Ga", "Ga", "Ir", "Ir", "Ir", "Ir", "Ga", "Ga", "Ga", "Ga", "Ir", "Ir", "Ir", "Ir", "Ga", "Ga", "Ga", "Ga", "Ir", "Ir", "Ir", "Ir", "Ga", "Ga", "Ga", "Ga", "Ir", "Ir", "Ir", "Ir", "Ga", "Ga", "Ga", "Ga"], "cartesian_positions_angstrom": [[-7.861, 5.033, -15.998], [-10.756, 5.064, -15.942], [-2.12, 5.011, -15.881], [-5.01, 4.885, -15.766], [-9.318, 3.027, -15.38], [-0.72, 2.963, -15.227], [-3.538, 2.829, -15.171], [-6.405, 2.853, -15.171], [-7.95, 0.945, -14.448], [-10.793, 1.126, -14.391], [-2.205, 0.848, -14.142], [-5.158, 0.556, -14.089], [-0.538, 5.45, -13.908], [-9.32, 5.554, -13.817], [-3.511, 5.321, -13.723], [-6.646, 5.162, -13.656], [-9.272, 2.201, -12.837], [-2.401, 3.204, -12.629], [-5.423, 3.005, -12.58], [-0.542, 1.549, -12.384], [-6.774, 1.071, -12.363], [-3.766, 1.285, -12.279], [-8.363, 4.288, -11.885], [-1.283, 5.809, -11.655], [-3.971, 4.367, -11.324], [-10.509, 4.958, -11.228], [-7.338, 6.1, -10.704], [-10.454, 2.534, -10.72], [-1.158, 3.602, -10.634], [-3.365, 6.449, -10.525], [-6.535, 3.344, -10.544], [-8.274, 1.734, -10.388], [-11.266, 0.295, -10.273], [-9.714, 3.229, -8.39], [-7.635, 6.651, -8.363], [-1.896, 3.368, -8.346], [-5.816, 3.389, -8.286], [-3.777, 0.038, -8.233], [-11.505, 6.653, -8.022], [-3.839, 4.459, -7.509], [-7.786, 4.413, -7.509], [-5.746, 1.138, -7.509], [-1.894, 1.176, -7.44], [-0.006, 4.399, -7.426], [-9.551, 1.096, -7.415], [-5.77, 1.11, -5.104], [-7.693, 4.442, -5.104], [-1.923, 1.11, -5.104], [-3.846, 4.442, -5.104], [-9.616, 1.11, -5.104], [0.0, 4.442, -5.104], [-3.846, 2.221, -4.318], [-5.77, 5.552, -4.318], [0.0, 2.221, -4.318], [-1.923, 5.552, -4.318], [-7.693, 2.221, -4.318], [-9.616, 5.552, -4.318], [-3.846, 2.221, -1.963], [-5.77, 5.552, -1.963], [0.0, 2.221, -1.963], [-1.923, 5.552, -1.963], [-7.693, 2.221, -1.963], [-9.616, 5.552, -1.963], [-1.923, 3.331, -1.178], [-3.846, 6.662, -1.178], [-9.616, 3.331, -1.178], [0.0, 6.662, -1.178], [-5.77, 3.331, -1.178], [-7.693, 6.662, -1.178], [-1.923, 3.331, 1.178], [-3.846, 6.662, 1.178], [-9.616, 3.331, 1.178], [0.0, 6.662, 1.178], [-5.77, 3.331, 1.178], [-7.693, 6.662, 1.178], [0.0, 4.442, 1.963], [-1.923, 1.11, 1.963], [-7.693, 4.442, 1.963], [-9.616, 1.11, 1.963], [-3.846, 4.442, 1.963], [-5.77, 1.11, 1.963], [0.0, 4.442, 4.318], [-1.923, 1.11, 4.318], [-7.693, 4.442, 4.318], [-9.616, 1.11, 4.318], [-3.846, 4.442, 4.318], [-5.77, 1.11, 4.318], [-9.616, 5.552, 5.104], [0.0, 2.221, 5.104], [-5.77, 5.552, 5.104], [-7.693, 2.221, 5.104], [-1.923, 5.552, 5.104], [-3.846, 2.221, 5.104], [-0.012, 2.108, 7.422], [-3.818, 2.152, 7.4], [-7.738, 2.155, 7.4], [-5.777, 5.554, 7.453], [-1.924, 5.621, 7.571], [-9.631, 5.624, 7.573], [-5.777, 3.28, 8.059], [-1.909, 3.343, 8.267], [-9.65, 3.346, 8.268], [-7.64, 6.668, 8.378], [-3.913, 6.666, 8.38], [-0.011, 0.053, 8.663], [-11.539, 2.514, 9.773], [-5.774, 2.348, 10.181], [-2.622, 2.294, 10.338], [-8.927, 2.292, 10.335], [-7.277, 0.52, 10.676], [-4.274, 0.52, 10.678], [-1.36, 0.324, 10.896], [-10.192, 0.326, 10.902], [-11.541, 4.776, 10.889], [-5.772, 5.178, 11.248], [-8.699, 5.104, 11.402], [-2.846, 5.102, 11.408], [-4.326, 3.166, 11.916], [-7.226, 3.166, 11.917], [-1.423, 3.04, 12.253], [-10.122, 3.042, 12.253], [-5.774, 1.061, 12.879], [-11.542, 0.949, 12.956], [-8.652, 1.001, 12.942], [-2.892, 0.999, 12.945], [-4.354, 5.637, 13.514], [-7.191, 5.641, 13.502], [-10.091, 5.597, 13.652], [-1.45, 5.595, 13.662], [-2.928, 3.585, 14.301], [-11.541, 3.586, 14.385], [-8.612, 3.584, 14.29], [-5.774, 3.598, 14.245], [-1.457, 1.54, 15.059], [-10.079, 1.536, 15.064], [-7.195, 1.555, 15.016], [-4.354, 1.57, 14.996], [-2.933, 6.143, 15.689], [-11.531, 6.154, 15.743], [-8.609, 6.15, 15.705], [-5.779, 6.152, 15.709], [-1.468, 4.107, 16.461], [-10.063, 4.117, 16.427], [-7.197, 4.112, 16.421], [-4.353, 4.11, 16.449], [-2.93, 2.075, 17.158], [-11.524, 2.074, 17.138], [-8.597, 2.052, 17.182], [-5.809, 2.064, 17.218], [-1.463, 0.025, 17.817], [-10.053, -0.01, 17.863], [-7.187, -0.063, 17.95], [-4.332, 0.016, 17.854], [-2.934, 4.659, 18.609], [-11.538, 4.65, 18.535], [-8.602, 4.584, 18.623], [-5.79, 4.59, 18.68]]}, "structure_relaxed_in_r2scan": {"lattice_angstrom": [[0.0, 6.662, 0.0], [-11.539, 0.0, 0.0], [-2.249, -2.427, 35.188]], "species": ["Ir", "Ir", "Ir", "Ir", "Ga", "Ga", "Ga", "Ga", "Ir", "Ir", "Ir", "Ir", "Ga", "Ga", "Ga", "Ga", "Si", "Ir", "Ir", "Si", "Si", "Si", "Ir", "Ir", "Si", "Si", "Si", "Ir", "Si", "Si", "Si", "Si", "Si", "Si", "Si", "Si", "Si", "Si", "Si", "Si", "Si", "Si", "Si", "Si", "Si", "Si", "Si", "Si", "Si", "Si", "Si", "Si", "Si", "Si", "Si", "Si", "Si", "Si", "Si", "Si", "Si", "Si", "Si", "Si", "Si", "Si", "Si", "Si", "Si", "Si", "Si", "Si", "Si", "Si", "Si", "Si", "Si", "Si", "Si", "Si", "Si", "Si", "Si", "Si", "Si", "Si", "Si", "Si", "Si", "Si", "Si", "Si", "Si", "Si", "Si", "Si", "Si", "Si", "Si", "Si", "Si", "Si", "Si", "Si", "Si", "Ir", "Si", "Si", "Si", "Ir", "Ir", "Ir", "Ir", "Ga", "Ga", "Ga", "Ga", "Ir", "Ir", "Ir", "Ir", "Ga", "Ga", "Ga", "Ga", "Ir", "Ir", "Ir", "Ir", "Ga", "Ga", "Ga", "Ga", "Ir", "Ir", "Ir", "Ir", "Ga", "Ga", "Ga", "Ga", "Ir", "Ir", "Ir", "Ir", "Ga", "Ga", "Ga", "Ga", "Ir", "Ir", "Ir", "Ir", "Ga", "Ga", "Ga", "Ga"], "cartesian_positions_angstrom": [[-7.826, 5.04, -16.011], [-10.727, 5.067, -15.949], [-2.091, 5.053, -15.942], [-4.974, 4.889, -15.866], [-9.301, 3.054, -15.28], [-0.742, 2.981, -15.116], [-3.509, 2.835, -15.15], [-6.35, 2.855, -15.109], [-7.941, 0.952, -14.398], [-10.791, 1.125, -14.381], [-2.198, 0.807, -14.132], [-5.142, 0.511, -14.09], [-0.519, 5.438, -13.898], [-9.307, 5.543, -13.806], [-3.497, 5.276, -13.739], [-6.594, 5.113, -13.651], [-9.283, 2.171, -12.814], [-2.358, 3.169, -12.616], [-5.482, 2.966, -12.557], [-0.52, 1.565, -12.361], [-6.732, 0.945, -12.306], [-3.764, 1.275, -12.268], [-8.329, 4.239, -11.901], [-1.271, 5.816, -11.661], [-3.989, 4.338, -11.355], [-10.463, 4.983, -11.204], [-7.3, 6.001, -10.682], [-10.453, 2.552, -10.734], [-1.141, 3.643, -10.61], [-3.327, 6.424, -10.529], [-6.556, 3.275, -10.503], [-8.301, 1.669, -10.387], [-11.23, 0.304, -10.267], [-9.758, 3.248, -8.394], [-7.656, 6.663, -8.361], [-1.916, 3.395, -8.342], [-5.84, 3.393, -8.258], [-3.788, 0.044, -8.25], [-11.515, 6.677, -8.027], [-3.857, 4.473, -7.504], [-7.829, 4.412, -7.512], [-5.758, 1.135, -7.509], [-1.908, 1.191, -7.443], [-0.02, 4.421, -7.423], [-9.573, 1.128, -7.408], [-5.77, 1.11, -5.104], [-7.693, 4.442, -5.104], [-1.923, 1.11, -5.104], [-3.846, 4.442, -5.104], [-9.616, 1.11, -5.104], [0.0, 4.442, -5.104], [-3.846, 2.221, -4.318], [-5.77, 5.552, -4.318], [0.0, 2.221, -4.318], [-1.923, 5.552, -4.318], [-7.693, 2.221, -4.318], [-9.616, 5.552, -4.318], [-3.846, 2.221, -1.963], [-5.77, 5.552, -1.963], [0.0, 2.221, -1.963], [-1.923, 5.552, -1.963], [-7.693, 2.221, -1.963], [-9.616, 5.552, -1.963], [-1.923, 3.331, -1.178], [-3.846, 6.662, -1.178], [-9.616, 3.331, -1.178], [0.0, 6.662, -1.178], [-5.77, 3.331, -1.178], [-7.693, 6.662, -1.178], [-1.923, 3.331, 1.178], [-3.846, 6.662, 1.178], [-9.616, 3.331, 1.178], [0.0, 6.662, 1.178], [-5.77, 3.331, 1.178], [-7.693, 6.662, 1.178], [0.0, 4.442, 1.963], [-1.923, 1.11, 1.963], [-7.693, 4.442, 1.963], [-9.616, 1.11, 1.963], [-3.846, 4.442, 1.963], [-5.77, 1.11, 1.963], [0.0, 4.442, 4.318], [-1.923, 1.11, 4.318], [-7.693, 4.442, 4.318], [-9.616, 1.11, 4.318], [-3.846, 4.442, 4.318], [-5.77, 1.11, 4.318], [-9.616, 5.552, 5.104], [0.0, 2.221, 5.104], [-5.77, 5.552, 5.104], [-7.693, 2.221, 5.104], [-1.923, 5.552, 5.104], [-3.846, 2.221, 5.104], [-0.011, 2.026, 7.414], [-3.823, 2.123, 7.392], [-7.727, 2.123, 7.392], [-5.772, 5.555, 7.47], [-1.937, 5.583, 7.57], [-9.61, 5.583, 7.57], [-5.774, 3.27, 8.069], [-1.942, 3.312, 8.257], [-9.606, 3.314, 8.26], [-7.643, 6.65, 8.388], [-3.902, 6.652, 8.389], [-0.006, -0.024, 8.582], [-11.541, 2.538, 9.711], [-5.77, 2.379, 10.199], [-2.617, 2.319, 10.33], [-8.926, 2.322, 10.328], [-7.278, 0.537, 10.701], [-4.265, 0.531, 10.707], [-1.339, 0.346, 10.921], [-10.202, 0.35, 10.926], [-11.546, 4.783, 10.796], [-5.773, 5.187, 11.249], [-8.698, 5.134, 11.398], [-2.847, 5.134, 11.409], [-4.314, 3.184, 11.934], [-7.233, 3.187, 11.932], [-1.409, 3.126, 12.235], [-10.139, 3.134, 12.229], [-5.775, 1.047, 12.842], [-11.539, 0.986, 12.959], [-8.679, 1.023, 12.906], [-2.866, 1.015, 12.906], [-4.344, 5.652, 13.568], [-7.2, 5.662, 13.541], [-10.086, 5.638, 13.71], [-1.452, 5.638, 13.718], [-2.907, 3.606, 14.27], [-11.54, 3.617, 14.364], [-8.634, 3.602, 14.256], [-5.777, 3.609, 14.194], [-1.454, 1.577, 15.032], [-10.087, 1.562, 15.05], [-7.209, 1.569, 14.942], [-4.344, 1.59, 14.926], [-2.917, 6.187, 15.719], [-11.526, 6.184, 15.783], [-8.622, 6.181, 15.742], [-5.784, 6.196, 15.713], [-1.46, 4.123, 16.466], [-10.072, 4.125, 16.42], [-7.198, 4.116, 16.349], [-4.342, 4.143, 16.374], [-2.933, 2.081, 17.126], [-11.522, 2.066, 17.124], [-8.6, 2.045, 17.138], [-5.8, 2.06, 17.139], [-1.459, 0.034, 17.831], [-10.06, -0.039, 17.931], [-7.192, -0.089, 17.907], [-4.325, 0.011, 17.853], [-2.937, 4.679, 18.612], [-11.547, 4.651, 18.556], [-8.593, 4.588, 18.63], [-5.795, 4.602, 18.653]]}}, {"contact_face": "(111)", "contact_strains_percent": [3.8, 3.8], "area_angstrom2": 51.3, "formula": "Ga21Ir25Si63", "electron_barrier_eV": 0.72, "hole_barrier_eV": 0.4, "interface_energy_J_per_m2": -0.14, "rough_electron_barriers_at_the_semiconductors_upper_and_lower_faces_from_the_field_in_its_middle_eV": [0.78, 0.65], "depth_of_the_deepest_atom_whose_bonding_differs_from_the_bulks_angstrom": 3.9, "k_mesh": [4, 4, 1], "largest_force_eV_per_angstrom": 0.118, "relaxation_settled": true, "thickest_mixed_layer_angstrom": 2.3, "contact_atoms": 46, "contact_atoms_over_3.6_angstrom_from_the_semiconductors": 22, "structure_from_the_learned_potential": {"lattice_angstrom": [[7.693, 0.0, 0.0], [-3.846, 6.662, 0.0], [1.066, -1.259, 37.156]], "species": ["Ga", "Ga", "Ga", "Ir", "Ir", "Ir", "Si", "Ga", "Ga", "Si", "Ga", "Si", "Ir", "Si", "Ir", "Ir", "Si", "Si", "Si", "Si", "Si", "Si", "Si", "Si", "Si", "Si", "Si", "Si", "Si", "Si", "Si", "Si", "Si", "Si", "Si", "Si", "Si", "Si", "Si", "Si", "Si", "Si", "Si", "Si", "Si", "Si", "Si", "Si", "Si", "Si", "Si", "Si", "Si", "Si", "Si", "Si", "Si", "Si", "Si", "Si", "Si", "Si", "Si", "Si", "Si", "Si", "Si", "Si", "Ir", "Si", "Si", "Si", "Ir", "Si", "Si", "Si", "Si", "Ir", "Ir", "Ir", "Ga", "Ga", "Ga", "Ir", "Ir", "Ga", "Ga", "Ga", "Ir", "Ir", "Ir", "Ga", "Ga", "Ga", "Ir", "Ir", "Ir", "Ga", "Ga", "Ga", "Ir", "Ir", "Ir", "Ga", "Ga", "Ga", "Ir", "Ir", "Ir"], "cartesian_positions_angstrom": [[0.185, 1.521, -15.193], [4.023, 3.719, -15.088], [0.159, 6.159, -15.066], [-0.994, 4.013, -14.421], [2.528, 1.611, -14.323], [2.366, 5.62, -13.839], [1.294, 3.529, -13.617], [5.478, 2.002, -13.496], [-2.712, 5.814, -13.571], [1.624, 1.254, -12.126], [-0.566, 5.105, -12.013], [5.232, 0.089, -11.886], [-0.176, 2.744, -11.822], [3.254, 4.7, -11.783], [3.769, 2.244, -11.721], [-2.627, 5.93, -10.834], [7.104, 0.749, -10.641], [1.762, 3.37, -10.587], [5.471, 3.471, -10.537], [3.34, 0.354, -10.376], [-3.664, 6.587, -8.45], [1.899, 3.339, -8.243], [5.748, 3.295, -8.223], [3.929, 0.025, -8.155], [5.922, 1.064, -7.488], [3.839, 4.422, -7.47], [-0.03, 4.438, -7.464], [1.966, 1.121, -7.447], [1.923, 1.11, -5.104], [0.0, 4.442, -5.104], [5.77, 1.11, -5.104], [3.846, 4.442, -5.104], [3.846, 2.221, -4.318], [1.923, 5.552, -4.318], [0.0, 2.221, -4.318], [-1.923, 5.552, -4.318], [3.846, 2.221, -1.963], [1.923, 5.552, -1.963], [0.0, 2.221, -1.963], [-1.923, 5.552, -1.963], [-1.923, 3.331, -1.178], [-3.846, 6.662, -1.178], [1.923, 3.331, -1.178], [0.0, 6.662, -1.178], [-1.923, 3.331, 1.178], [-3.846, 6.662, 1.178], [1.923, 3.331, 1.178], [0.0, 6.662, 1.178], [0.0, 4.442, 1.963], [1.923, 1.11, 1.963], [3.846, 4.442, 1.963], [5.77, 1.11, 1.963], [0.0, 4.442, 4.318], [1.923, 1.11, 4.318], [3.846, 4.442, 4.318], [5.77, 1.11, 4.318], [1.923, 5.552, 5.104], [3.846, 2.221, 5.104], [-1.923, 5.552, 5.104], [0.0, 2.221, 5.104], [-0.061, 2.19, 7.444], [-1.916, 5.541, 7.448], [3.951, 2.257, 7.501], [1.882, 5.493, 7.476], [1.903, 3.226, 8.13], [3.814, 6.628, 8.23], [3.844, 0.022, 8.281], [-1.834, 3.408, 8.442], [2.29, 6.124, 10.077], [1.967, 3.109, 10.444], [-0.278, 5.843, 10.493], [-3.168, 5.679, 10.746], [-1.628, 3.859, 10.76], [6.419, 1.54, 11.16], [4.111, 2.742, 11.384], [1.88, 0.582, 12.078], [1.928, 4.874, 12.061], [4.393, 0.514, 12.291], [0.601, 2.604, 12.328], [4.17, 4.734, 12.969], [-1.034, 4.391, 13.342], [6.577, 0.608, 13.612], [3.079, 2.52, 13.674], [1.248, 0.515, 14.396], [1.37, 4.895, 14.328], [3.93, 0.357, 15.06], [0.168, 2.655, 15.163], [3.945, 4.925, 15.376], [2.66, 2.52, 16.119], [-1.114, 4.802, 15.944], [6.364, 0.381, 16.144], [1.364, 0.315, 16.902], [5.214, 2.601, 16.723], [1.405, 4.771, 16.91], [4.023, 4.68, 17.813], [3.934, 0.358, 17.774], [-0.011, 2.548, 17.744], [2.623, 2.51, 18.608], [-1.139, 4.79, 18.532], [6.48, 0.33, 18.659], [1.318, 0.291, 19.395], [5.2, 2.547, 19.494], [1.462, 4.75, 19.406], [3.949, 4.682, 20.468], [3.922, 0.333, 20.278], [0.05, 2.551, 20.25], [2.602, 2.557, 21.099], [-1.191, 4.797, 21.051], [6.544, 0.119, 21.214]]}, "structure_relaxed_in_r2scan": {"lattice_angstrom": [[7.693, 0.0, 0.0], [-3.846, 6.662, 0.0], [1.023, -1.226, 37.34]], "species": ["Ga", "Ga", "Ga", "Ir", "Ir", "Ir", "Si", "Ga", "Ga", "Si", "Ga", "Si", "Ir", "Si", "Ir", "Ir", "Si", "Si", "Si", "Si", "Si", "Si", "Si", "Si", "Si", "Si", "Si", "Si", "Si", "Si", "Si", "Si", "Si", "Si", "Si", "Si", "Si", "Si", "Si", "Si", "Si", "Si", "Si", "Si", "Si", "Si", "Si", "Si", "Si", "Si", "Si", "Si", "Si", "Si", "Si", "Si", "Si", "Si", "Si", "Si", "Si", "Si", "Si", "Si", "Si", "Si", "Si", "Si", "Ir", "Si", "Si", "Si", "Ir", "Si", "Si", "Si", "Si", "Ir", "Ir", "Ir", "Ga", "Ga", "Ga", "Ir", "Ir", "Ga", "Ga", "Ga", "Ir", "Ir", "Ir", "Ga", "Ga", "Ga", "Ir", "Ir", "Ir", "Ga", "Ga", "Ga", "Ir", "Ir", "Ir", "Ga", "Ga", "Ga", "Ir", "Ir", "Ir"], "cartesian_positions_angstrom": [[0.226, 1.442, -15.455], [4.046, 3.748, -15.355], [0.15, 6.042, -15.27], [-0.985, 3.711, -14.774], [2.825, 1.668, -14.592], [2.204, 5.455, -13.836], [1.239, 3.251, -13.815], [5.408, 1.801, -13.794], [-2.791, 5.631, -13.888], [1.92, 1.124, -12.428], [0.039, 4.946, -12.439], [5.676, 0.22, -11.862], [0.035, 2.494, -11.79], [3.307, 4.677, -11.841], [4.031, 2.155, -11.764], [-2.182, 5.539, -11.49], [7.675, 0.331, -10.584], [1.994, 3.164, -10.63], [5.761, 3.35, -10.499], [3.6, 0.119, -10.587], [-3.885, 6.727, -8.248], [1.946, 3.33, -8.279], [5.755, 3.343, -8.193], [3.829, -0.003, -8.252], [5.73, 1.129, -7.442], [3.835, 4.487, -7.479], [0.011, 4.434, -7.476], [1.912, 1.123, -7.457], [1.923, 1.11, -5.104], [0.0, 4.442, -5.104], [5.77, 1.11, -5.104], [3.846, 4.442, -5.104], [3.846, 2.221, -4.318], [1.923, 5.552, -4.318], [0.0, 2.221, -4.318], [-1.923, 5.552, -4.318], [3.846, 2.221, -1.963], [1.923, 5.552, -1.963], [0.0, 2.221, -1.963], [-1.923, 5.552, -1.963], [-1.923, 3.331, -1.178], [-3.846, 6.662, -1.178], [1.923, 3.331, -1.178], [0.0, 6.662, -1.178], [-1.923, 3.331, 1.178], [-3.846, 6.662, 1.178], [1.923, 3.331, 1.178], [0.0, 6.662, 1.178], [0.0, 4.442, 1.963], [1.923, 1.11, 1.963], [3.846, 4.442, 1.963], [5.77, 1.11, 1.963], [0.0, 4.442, 4.318], [1.923, 1.11, 4.318], [3.846, 4.442, 4.318], [5.77, 1.11, 4.318], [1.923, 5.552, 5.104], [3.846, 2.221, 5.104], [-1.923, 5.552, 5.104], [0.0, 2.221, 5.104], [-0.043, 2.18, 7.452], [-1.924, 5.502, 7.431], [3.958, 2.252, 7.509], [1.887, 5.493, 7.48], [1.915, 3.234, 8.139], [3.833, 6.611, 8.208], [3.798, 0.018, 8.253], [-1.82, 3.388, 8.444], [2.402, 6.153, 10.117], [2.061, 3.07, 10.459], [-0.206, 5.874, 10.469], [-3.077, 5.644, 10.764], [-1.528, 3.85, 10.766], [6.518, 1.54, 11.166], [4.215, 2.701, 11.364], [1.981, 0.547, 12.078], [2.102, 4.832, 12.026], [4.506, 0.48, 12.298], [0.689, 2.544, 12.369], [4.295, 4.62, 12.988], [-0.876, 4.433, 13.255], [6.593, 0.725, 13.643], [3.103, 2.416, 13.64], [1.261, 0.49, 14.416], [1.501, 4.882, 14.274], [3.952, 0.298, 14.96], [0.23, 2.713, 15.067], [3.934, 4.956, 15.366], [2.678, 2.631, 16.092], [-1.163, 4.83, 15.832], [6.348, 0.368, 16.132], [1.342, 0.386, 16.871], [5.201, 2.618, 16.636], [1.343, 4.806, 16.85], [3.976, 4.736, 17.825], [3.866, 0.377, 17.692], [-0.05, 2.607, 17.637], [2.622, 2.554, 18.59], [-1.201, 4.814, 18.463], [6.464, 0.351, 18.6], [1.314, 0.364, 19.352], [5.19, 2.566, 19.434], [1.35, 4.763, 19.35], [3.902, 4.687, 20.449], [3.913, 0.354, 20.206], [0.045, 2.6, 20.141], [2.596, 2.592, 21.11], [-1.21, 4.892, 21.03], [6.471, 0.086, 21.086]]}}, {"contact_face": "(210)", "contact_strains_percent": [-1.5, -4.7], "area_angstrom2": 76.9, "formula": "Ga32Ir37Si83", "electron_barrier_eV": 0.67, "hole_barrier_eV": 0.45, "interface_energy_J_per_m2": -0.02, "rough_electron_barriers_at_the_semiconductors_upper_and_lower_faces_from_the_field_in_its_middle_eV": [0.8, 0.55], "depth_of_the_deepest_atom_whose_bonding_differs_from_the_bulks_angstrom": 3.9, "k_mesh": [4, 2, 1], "largest_force_eV_per_angstrom": 0.195, "relaxation_settled": true, "thickest_mixed_layer_angstrom": 1.4, "contact_atoms": 69, "contact_atoms_over_3.6_angstrom_from_the_semiconductors": 38, "structure_from_the_learned_potential": {"lattice_angstrom": [[0.0, 6.662, 0.0], [-11.539, 0.0, 0.0], [-5.468, -2.072, 34.342]], "species": ["Ir", "Ir", "Ir", "Ir", "Ga", "Ga", "Ga", "Ga", "Ir", "Ir", "Ga", "Ga", "Ga", "Ga", "Ir", "Ir", "Ir", "Ir", "Si", "Si", "Si", "Si", "Si", "Si", "Si", "Ir", "Ir", "Ir", "Si", "Si", "Si", "Si", "Si", "Si", "Si", "Si", "Si", "Si", "Si", "Si", "Si", "Si", "Si", "Si", "Si", "Si", "Si", "Si", "Si", "Si", "Si", "Si", "Si", "Si", "Si", "Si", "Si", "Si", "Si", "Si", "Si", "Si", "Si", "Si", "Si", "Si", "Si", "Si", "Si", "Si", "Si", "Si", "Si", "Si", "Si", "Si", "Si", "Si", "Si", "Si", "Si", "Si", "Si", "Si", "Si", "Si", "Si", "Si", "Si", "Si", "Si", "Si", "Si", "Si", "Si", "Si", "Si", "Si", "Si", "Si", "Si", "Si", "Si", "Si", "Ir", "Ir", "Ir", "Ir", "Ga", "Ga", "Ga", "Ga", "Ir", "Ir", "Ir", "Ir", "Ga", "Ga", "Ga", "Ga", "Ir", "Ir", "Ir", "Ir", "Ga", "Ga", "Ga", "Ga", "Ir", "Ir", "Ir", "Ir", "Ga", "Ga", "Ga", "Ga", "Ir", "Ir", "Ir", "Ir", "Ga", "Ga", "Ga", "Ga", "Ir", "Ir", "Ir", "Ir", "Ga", "Ga", "Ga", "Ga"], "cartesian_positions_angstrom": [[-9.494, 2.526, -14.785], [-3.676, 2.528, -14.547], [-0.759, 2.539, -14.432], [-6.613, 2.527, -14.412], [-8.17, 4.633, -14.054], [-10.785, 4.766, -13.97], [-2.051, 4.669, -13.914], [-5.22, 4.512, -13.886], [-3.721, 6.496, -13.484], [-6.732, 6.538, -13.154], [-8.358, 1.724, -12.652], [-10.915, 1.607, -12.558], [-2.161, 1.577, -12.515], [-5.062, 1.86, -12.338], [-3.488, 3.953, -11.973], [-9.766, 6.099, -11.921], [-0.291, 4.032, -11.804], [-7.502, 4.096, -11.711], [-3.372, 6.172, -11.186], [-7.602, 6.292, -10.897], [-9.714, 3.698, -10.788], [-0.203, 6.086, -10.668], [-5.37, 4.531, -10.633], [-1.927, 3.088, -10.467], [-6.82, 2.372, -10.237], [-5.426, 0.295, -10.247], [-8.926, 1.373, -9.89], [-1.978, 0.758, -9.821], [-9.579, 3.405, -8.39], [-3.906, 6.632, -8.367], [-7.613, 0.078, -8.27], [-0.026, 6.586, -8.28], [-5.794, 3.427, -8.27], [-1.939, 3.282, -8.159], [-5.723, 1.193, -7.453], [-9.676, 1.135, -7.526], [0.011, 4.377, -7.465], [-7.706, 4.513, -7.473], [-3.844, 4.456, -7.459], [-1.96, 1.066, -7.404], [-5.77, 1.11, -5.104], [-7.693, 4.442, -5.104], [-1.923, 1.11, -5.104], [-3.846, 4.442, -5.104], [-9.616, 1.11, -5.104], [0.0, 4.442, -5.104], [-3.846, 2.221, -4.318], [-5.77, 5.552, -4.318], [0.0, 2.221, -4.318], [-1.923, 5.552, -4.318], [-7.693, 2.221, -4.318], [-9.616, 5.552, -4.318], [-3.846, 2.221, -1.963], [-5.77, 5.552, -1.963], [0.0, 2.221, -1.963], [-1.923, 5.552, -1.963], [-7.693, 2.221, -1.963], [-9.616, 5.552, -1.963], [-1.923, 3.331, -1.178], [-3.846, 6.662, -1.178], [-9.616, 3.331, -1.178], [0.0, 6.662, -1.178], [-5.77, 3.331, -1.178], [-7.693, 6.662, -1.178], [-1.923, 3.331, 1.178], [-3.846, 6.662, 1.178], [-9.616, 3.331, 1.178], [0.0, 6.662, 1.178], [-5.77, 3.331, 1.178], [-7.693, 6.662, 1.178], [0.0, 4.442, 1.963], [-1.923, 1.11, 1.963], [-7.693, 4.442, 1.963], [-9.616, 1.11, 1.963], [-3.846, 4.442, 1.963], [-5.77, 1.11, 1.963], [0.0, 4.442, 4.318], [-1.923, 1.11, 4.318], [-7.693, 4.442, 4.318], [-9.616, 1.11, 4.318], [-3.846, 4.442, 4.318], [-5.77, 1.11, 4.318], [-9.616, 5.552, 5.104], [0.0, 2.221, 5.104], [-5.77, 5.552, 5.104], [-7.693, 2.221, 5.104], [-1.923, 5.552, 5.104], [-3.846, 2.221, 5.104], [-11.409, 2.232, 7.415], [-3.983, 2.233, 7.414], [-7.696, 2.241, 7.422], [-1.926, 3.355, 7.666], [-9.605, 5.475, 7.521], [-5.789, 5.474, 7.52], [-1.927, 5.698, 7.53], [-7.697, 0.019, 8.169], [-11.445, 0.055, 8.334], [-3.951, 0.057, 8.33], [-9.539, 3.26, 8.526], [-5.854, 3.26, 8.524], [-1.923, 2.927, 9.832], [-7.698, 0.811, 10.366], [-4.47, 0.821, 10.577], [-10.927, 0.807, 10.583], [-9.233, 2.615, 10.829], [-6.164, 2.622, 10.828], [-0.473, 2.7, 11.512], [-3.375, 2.714, 11.511], [-7.709, 4.576, 11.526], [-10.594, 4.692, 11.685], [-4.81, 4.7, 11.678], [-1.929, 4.844, 11.936], [-9.129, -0.01, 12.133], [-6.277, -0.004, 12.134], [-0.415, 0.039, 12.636], [-3.441, 0.048, 12.617], [-7.723, 2.046, 13.178], [-10.474, 2.04, 13.429], [-4.946, 2.053, 13.388], [-1.923, 2.032, 13.452], [-9.123, 4.152, 13.829], [-6.309, 4.144, 13.799], [-0.453, 4.129, 14.091], [-3.408, 4.147, 14.074], [-1.931, 6.168, 14.731], [-4.9, 6.163, 14.654], [-7.734, 6.194, 14.554], [-10.525, 6.154, 14.714], [-3.418, 1.535, 15.459], [-6.325, 1.546, 15.427], [-9.127, 1.54, 15.482], [-0.474, 1.522, 15.53], [-1.939, 3.573, 16.123], [-4.914, 3.608, 16.061], [-7.741, 3.643, 16.058], [-10.533, 3.605, 16.142], [-3.417, 5.625, 16.77], [-6.316, 5.653, 16.786], [-9.144, 5.678, 16.91], [-0.504, 5.596, 16.842], [-1.932, 0.966, 17.584], [-4.892, 1.008, 17.548], [-7.696, 1.025, 17.686], [-10.601, 0.991, 17.686], [-3.419, 3.084, 18.178], [-6.261, 3.105, 18.292], [-9.149, 3.055, 18.254], [-0.503, 3.028, 18.284], [-1.989, 5.07, 18.998], [-4.849, 5.137, 18.913], [-7.634, 5.132, 18.996], [-10.678, 5.138, 18.95]]}, "structure_relaxed_in_r2scan": {"lattice_angstrom": [[0.0, 6.662, 0.0], [-11.539, 0.0, 0.0], [-5.777, -1.778, 34.329]], "species": ["Ir", "Ir", "Ir", "Ir", "Ga", "Ga", "Ga", "Ga", "Ir", "Ir", "Ga", "Ga", "Ga", "Ga", "Ir", "Ir", "Ir", "Ir", "Si", "Si", "Si", "Si", "Si", "Si", "Si", "Ir", "Ir", "Ir", "Si", "Si", "Si", "Si", "Si", "Si", "Si", "Si", "Si", "Si", "Si", "Si", "Si", "Si", "Si", "Si", "Si", "Si", "Si", "Si", "Si", "Si", "Si", "Si", "Si", "Si", "Si", "Si", "Si", "Si", "Si", "Si", "Si", "Si", "Si", "Si", "Si", "Si", "Si", "Si", "Si", "Si", "Si", "Si", "Si", "Si", "Si", "Si", "Si", "Si", "Si", "Si", "Si", "Si", "Si", "Si", "Si", "Si", "Si", "Si", "Si", "Si", "Si", "Si", "Si", "Si", "Si", "Si", "Si", "Si", "Si", "Si", "Si", "Si", "Si", "Si", "Ir", "Ir", "Ir", "Ir", "Ga", "Ga", "Ga", "Ga", "Ir", "Ir", "Ir", "Ir", "Ga", "Ga", "Ga", "Ga", "Ir", "Ir", "Ir", "Ir", "Ga", "Ga", "Ga", "Ga", "Ir", "Ir", "Ir", "Ir", "Ga", "Ga", "Ga", "Ga", "Ir", "Ir", "Ir", "Ir", "Ga", "Ga", "Ga", "Ga", "Ir", "Ir", "Ir", "Ir", "Ga", "Ga", "Ga", "Ga"], "cartesian_positions_angstrom": [[-9.202, 2.199, -14.805], [-3.356, 2.33, -14.652], [-0.488, 2.313, -14.55], [-6.287, 2.117, -14.553], [-7.819, 4.22, -14.038], [-10.485, 4.414, -13.958], [-1.757, 4.468, -13.949], [-4.856, 4.248, -14.052], [-3.387, 6.358, -13.556], [-6.372, 6.13, -13.164], [-8.012, 1.392, -12.762], [-10.647, 1.368, -12.588], [-1.891, 1.49, -12.481], [-4.801, 1.745, -12.466], [-3.281, 3.852, -12.073], [-9.778, 5.785, -11.893], [-0.338, 3.664, -11.872], [-7.61, 3.912, -11.586], [-3.277, 6.062, -11.218], [-7.582, 6.134, -10.97], [-9.844, 3.495, -10.696], [-0.205, 5.813, -10.754], [-5.366, 4.63, -11.285], [-1.969, 2.951, -10.366], [-6.234, 2.485, -10.218], [-5.35, 0.219, -10.504], [-8.395, 1.543, -10.282], [-1.857, 0.569, -9.849], [-9.649, 3.402, -8.33], [-3.957, 6.72, -8.484], [-7.656, 0.149, -8.323], [-0.01, 6.626, -8.299], [-5.79, 3.39, -8.117], [-1.968, 3.403, -8.101], [-5.743, 1.16, -7.399], [-9.647, 1.152, -7.553], [-0.005, 4.465, -7.427], [-7.743, 4.542, -7.507], [-3.89, 4.565, -7.465], [-1.97, 1.146, -7.453], [-5.77, 1.11, -5.104], [-7.693, 4.442, -5.104], [-1.923, 1.11, -5.104], [-3.846, 4.442, -5.104], [-9.616, 1.11, -5.104], [0.0, 4.442, -5.104], [-3.846, 2.221, -4.318], [-5.77, 5.552, -4.318], [0.0, 2.221, -4.318], [-1.923, 5.552, -4.318], [-7.693, 2.221, -4.318], [-9.616, 5.552, -4.318], [-3.846, 2.221, -1.963], [-5.77, 5.552, -1.963], [0.0, 2.221, -1.963], [-1.923, 5.552, -1.963], [-7.693, 2.221, -1.963], [-9.616, 5.552, -1.963], [-1.923, 3.331, -1.178], [-3.846, 6.662, -1.178], [-9.616, 3.331, -1.178], [0.0, 6.662, -1.178], [-5.77, 3.331, -1.178], [-7.693, 6.662, -1.178], [-1.923, 3.331, 1.178], [-3.846, 6.662, 1.178], [-9.616, 3.331, 1.178], [0.0, 6.662, 1.178], [-5.77, 3.331, 1.178], [-7.693, 6.662, 1.178], [0.0, 4.442, 1.963], [-1.923, 1.11, 1.963], [-7.693, 4.442, 1.963], [-9.616, 1.11, 1.963], [-3.846, 4.442, 1.963], [-5.77, 1.11, 1.963], [0.0, 4.442, 4.318], [-1.923, 1.11, 4.318], [-7.693, 4.442, 4.318], [-9.616, 1.11, 4.318], [-3.846, 4.442, 4.318], [-5.77, 1.11, 4.318], [-9.616, 5.552, 5.104], [0.0, 2.221, 5.104], [-5.77, 5.552, 5.104], [-7.693, 2.221, 5.104], [-1.923, 5.552, 5.104], [-3.846, 2.221, 5.104], [-11.398, 2.228, 7.418], [-3.987, 2.23, 7.415], [-7.692, 2.248, 7.414], [-1.922, 3.348, 7.636], [-9.609, 5.468, 7.525], [-5.781, 5.467, 7.524], [-1.924, 5.7, 7.53], [-7.696, 0.012, 8.134], [-11.448, 0.048, 8.334], [-3.942, 0.05, 8.325], [-9.533, 3.252, 8.507], [-5.851, 3.25, 8.506], [-1.922, 2.979, 9.8], [-7.696, 0.775, 10.325], [-4.449, 0.803, 10.558], [-10.941, 0.803, 10.572], [-9.213, 2.587, 10.82], [-6.171, 2.58, 10.816], [-0.483, 2.727, 11.483], [-3.365, 2.731, 11.478], [-7.699, 4.559, 11.457], [-10.59, 4.684, 11.645], [-4.808, 4.684, 11.619], [-1.923, 4.863, 11.908], [-9.129, -0.038, 12.096], [-6.269, -0.048, 12.09], [-0.404, 0.052, 12.658], [-3.447, 0.052, 12.632], [-7.715, 2.049, 13.107], [-10.465, 2.061, 13.349], [-4.959, 2.046, 13.315], [-1.923, 2.055, 13.403], [-9.115, 4.172, 13.795], [-6.306, 4.138, 13.756], [-0.468, 4.149, 14.093], [-3.413, 4.16, 14.069], [-1.938, 6.182, 14.719], [-4.928, 6.173, 14.626], [-7.706, 6.236, 14.484], [-10.502, 6.18, 14.676], [-3.408, 1.543, 15.407], [-6.306, 1.61, 15.411], [-9.11, 1.616, 15.4], [-0.473, 1.552, 15.503], [-1.954, 3.586, 16.102], [-4.9, 3.641, 16.051], [-7.71, 3.717, 15.985], [-10.526, 3.641, 16.092], [-3.424, 5.635, 16.765], [-6.311, 5.721, 16.785], [-9.134, 5.748, 16.84], [-0.506, 5.601, 16.815], [-1.95, 0.972, 17.539], [-4.882, 1.047, 17.516], [-7.691, 1.089, 17.59], [-10.584, 1.03, 17.587], [-3.399, 3.06, 18.148], [-6.259, 3.155, 18.235], [-9.127, 3.125, 18.164], [-0.516, 3.005, 18.261], [-2.007, 5.026, 18.968], [-4.835, 5.108, 18.942], [-7.611, 5.18, 18.953], [-10.646, 5.126, 18.866]]}}], "notes_on_the_results": {"notes": ["in 3 of its 4 cells the two crystals have mixed, so the interface isn't abrupt: the barrier there is that of the mixed layer found, and not of the contact's own crystal and face, and the interface energy includes the heat of that reaction, as far as this thin cell and short search let it go", "the search could add or remove atoms at the chemical potentials given, as if from a reservoir, and the interface energy includes what that gained; had the two crystals been their only source, with pure elements left over, the same cells would give 0.22 J/m², or less if those elements reacted in turn"]}, "run_times": ["structure search with the learned potential PET-MAD, 5 runs (109 to 242 atoms): 728 to 1,077 s each on 16 vCPUs (AMD EPYC).", "r²SCAN relaxation in our DFT code, 4 runs (109 to 235 atoms): 165 to 635 s each on 16 vCPUs (AMD EPYC).", "r²SCAN single point in our DFT code (235 atoms): 554 s on 60 vCPUs (Intel Xeon).", "r²SCAN single point in our DFT code, 3 runs (109 to 157 atoms): 79 to 139 s each on 16 vCPUs (AMD EPYC)."]}